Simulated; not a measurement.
{"formula": "KCdBr2Cl", "space_group": "P2_1/m", "property": "effective masses", "method": {"name": "r²SCAN+rVV10 without spin–orbit coupling or phonons, as the bare bands' conductivity masses, averaged over each edge's carriers at 300 K", "program": "The DFT code and BoltzTraP2 26.3.1", "known_error": "We have no test on bands as narrow as its holes', whose masses depend strongly on the functional, and whose real carriers often hop as small polarons, while in our tests the electrons' masses of 12 semiconductors were 8% off HSE06's."}, "notes": ["A carrier's mass is the harmonic mean over directions.", "The distance to the next band is the least at one k-point, among the states within 0.1 eV of the edge.", "Coordinates of k are in the reciprocal axes of the conventional cell.", "The remaining notes are on the crystal's structure and ground state.", "The gap of a halide in r²SCAN+rVV10 is typically 25 to 35% too narrow, by our tests."], "values": {"electron_mass_mₑ": 0.41, "electron_masses_by_direction_mₑ": {"along b": 0.33, "at 14° from [10−1]": 0.43, "at 12° from [101]": 0.51}, "electron_density_of_states_mass_mₑ": 0.4, "effective_density_of_conduction_states_at_300_K_per_cm3": 6.4e+18, "conduction_bottom_at": "Γ", "distance_to_the_next_conduction_band_eV": 0.74, "hole_mass_mₑ": 5.1, "hole_masses_by_direction_mₑ": {"along b": 3.3, "at 5° from [10−1]": 4.7, "at 3° from [101]": 14}, "hole_density_of_states_mass_mₑ": 7.0, "effective_density_of_valence_states_at_300_K_per_cm3": 4.6e+20, "valence_top_at": "near k = (0.52, 0.19, −0.48)", "distance_to_the_next_valence_band_eV": 0.07}, "structure": {"cell": {"a": 8.568, "b": 4.187, "c": 8.387, "beta": 99.31}, "sites": [["K", "2e", 0.1962, 0.25, 0.36], ["Cd", "2e", 0.3457, 0.25, 0.8311], ["Br", "2e", 0.5986, 0.25, 0.3706], ["Br", "2e", 0.6743, 0.25, 0.9388], ["Cl", "2e", 0.0584, 0.25, 0.7137]], "relaxed_in": "r²SCAN+rVV10", "starting_structure": "a calculated one from the Alexandria database"}, "ground_state": {"method": "r²SCAN+rVV10", "program": "dft", "energy_above_hull_meV_per_atom": 40, "magnetic_order": "none"}, "run_times": {"this_property": ["r²SCAN+rVV10 single point with band energies, 6 runs (10 atoms, 36 k-points): from 5 s (bands at 48 k-points) to 21 s (bands at 320 k-points) on 16 vCPUs, summing to 79 s.", "r²SCAN+rVV10 single point with band energies (10 atoms, 36 k-points, bands at 1 k-point): 18 s on 4 vCPUs (Intel Xeon).", "BoltzTraP2, band interpolation and Boltzmann transport (10 atoms, 6 bands, 474 irreducible k-points): 17 s on 4 vCPUs (AMD EPYC).", "Together these used 23 vCPU-minutes."]}}